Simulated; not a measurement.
{"formula": "PdCuZnIn", "space_group": "F-43m", "property": "optical response and colour of a metal", "method": {"name": "r²SCAN", "program": "dft", "known_error": "In our tests on 21 metals, its reflectance near 633 nm missed the measured one by 4 percentage points in the median, but by 19 to 28 in copper, TiN and AuAl₂, and in an earlier test by 38 in VN."}, "notes": ["The spectrum is that of independent particles, without local fields or spin–orbit coupling. The free electrons' damping isn't calculated, but taken as 0.1 eV. The transitions between bands are smeared by 0.1 eV, and their lifetimes, which would smooth peaks and dips, are left out.", "A reflectance is a flat surface's at normal incidence, and the colour is that of its mirror reflection in daylight. They and ε are means over polarisations. The film is free-standing and has that mean ε, and the sunlight is AM1.5G. The sphere is far smaller than the wavelength, and a value for a range is a mean over photon energy. The dip is the lowest clear local minimum from 390 to 750 nm, and its place is only rough.", "r²SCAN puts the filled d bands of Cu too high, so any transitions from them begin too low, in a true metal by some tenths of an eV.", "The lowest plasmon is taken as the first energy at which ε₁ rises through zero with an ε₂ under 2, or under 5 if that zero is sharp. The strongest peak of energy loss can lie far higher. Over 8 eV ε₁ often grazes zero, so the plasmon can be many eV wide, and another zero could have counted. Its energy hasn't been tested against measurement."], "values": {"unscreened_plasma_energy_of_free_electrons_eV": 8.8, "lowest_plasmon_eV": 12.35, "interband_onset_eV": null, "reflectance_percent": {"450 nm": 45, "550 nm": 33, "633 nm": 87, "650 nm": 91}, "permittivity_at_633_nm": {"ε1": -7.4, "ε2": 1.5}, "dip_in_reflectance": {"wavelength_nm": 560, "reflectance_percent": 31}, "interband_ε2": {"0.5 eV": 2.9, "0.75 eV": 1.0, "1 eV": 0.6, "1.25 eV": 0.42, "1.5 eV": 0.34, "2 eV": 0.74, "3 eV": 11, "5 eV": 5.6}, "plasmonic_quality_−ε1/ε2_at_633_nm": 4.7, "colour_CIELAB": {"L*": 72, "a*": 30, "b*": 0, "C*": 30}, "sunlight_absorbed_by_an_opaque_piece_percent": 23, "daylight_through_a_10_nm_film_percent": 57, "absorption_of_a_small_sphere_in_water_um2_per_um3": {"400 to 700 nm": 28, "700 to 1350 nm": 0.81}, "mean_interband_ε2_from_800_to_2500_nm": 0.83}, "structure": {"cell": {"a": 6.243}, "sites": [["Pd", "4a", 0, 0, 0], ["Cu", "4b", 0.5, 0.5, 0.5], ["Zn", "4c", 0.25, 0.25, 0.25], ["In", "4d", 0.75, 0.75, 0.75]], "relaxed_in": "r²SCAN", "starting_structure": "a calculated one from the Open Quantum Materials Database"}, "ground_state": {"method": "r²SCAN", "program": "dft", "energy_above_hull_meV_per_atom": 94, "magnetic_order": "none"}, "notes_on_the_results": {"notes": ["The mean ε₁ first rises through zero at 2.20 eV, but with an ε₂ of 4.9 that is too damped to count as a plasmon. With such a loss a zero counts only if its width is under a fifth of its energy, and this one's width is 0.52 eV. The lowest zero that is sharp, or has little loss, is the plasmon at 12.35 eV.", "Up to 8 eV, the mean ε₂ of the transitions between bands has a local peak of 11 at 3.0 eV. It is already over 1 at 0.3 eV, the lowest energy that is looked at, so no onset is given. But it falls under 1 higher up. Counting only energies below 5 eV, it stays there longest from 0.77 eV, and that stretch ends at 2.03 eV. A clear window, in which it stays under 1 just above the plasmon, is looked for only where the plasmon lies under 5 eV.", "Between 0.5 and 5 eV, a small sphere of it in water absorbs with its most prominent peak at 2.06 eV, where its cross-section for each volume is 98 μm² per μm³ and ε is −3.9 + 2.2i. The sphere's plasmon needs ε₁ near −3.5 and a small ε₂."]}, "run_times": {"this_property": ["r²SCAN single point with independent-particle optics (4 atoms, 1,024 k-points, 57 bands, k·p interpolation between the k-points): 29 s on 4 vCPUs (AMD EPYC)."]}}